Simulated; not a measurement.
{"formula": "Sr6AgIn3", "space_group": "P2_1/m", "property": "plasma frequency and Fermi velocity", "method": {"name": "r²SCAN", "program": "The DFT code and BoltzTraP2 26.3.1", "known_error": "In our tests on 28 metals, its plasma frequencies missed the measured ones by 13% in the median and were mostly too high, most of all in the magnets Fe and FeSn, at 1.7 and 2.6 times the measured."}, "notes": ["BoltzTraP2 interpolated the bands from 612 irreducible k-points. The sums over the Fermi surface are at 300 K, without spin–orbit coupling. The plasma frequency is Drude's, unscreened. All electrons are taken to have one mean free path λ, which isn't calculated. Correlations that make electrons heavier are left out."], "structure": {"cell": {"a": 10.093, "b": 5.691, "c": 13.339, "beta": 112.15}, "sites": [["Sr", "2e", 0.019, 0.25, 0.4151], ["Sr", "2e", 0.2542, 0.25, 0.9981], ["Sr", "2e", 0.3708, 0.25, 0.3628], ["Sr", "2e", 0.3713, 0.25, 0.6464], ["Sr", "2e", 0.6577, 0.25, 0.1676], ["Sr", "2e", 0.8296, 0.25, 0.8407], ["Ag", "2e", 0.5444, 0.25, 0.9044], ["In", "2e", 0.0737, 0.25, 0.7223], ["In", "2e", 0.7428, 0.25, 0.529], ["In", "2e", 0.98, 0.25, 0.1375]], "relaxed_in": "r²SCAN", "starting_structure": "a calculated one from the Alexandria database"}, "values": {"plasma_frequency_eV": 1.46, "rms_fermi_velocity_1e5_m_per_s": 3.03, "resistivity_times_mean_free_path_1e-16_ohm_m2": 75.0, "lowest_plasma_frequency_eV": 1.02, "highest_plasma_frequency_eV": 1.95, "resistivity_times_mean_free_path_along_best_axis_1e-16_ohm_m2": 46.0, "resistivity_times_mean_free_path_along_worst_axis_1e-16_ohm_m2": 134}, "ground_state": {"method": "r²SCAN", "program": "dft", "energy_above_hull_meV_per_atom": 48, "magnetic_order": "none"}, "notes_on_the_results": {"notes": ["The plasma frequency is 1.95 eV along b, 1.25 at 12° from c and 1.02 at 12° from the normal to the bc plane, with a root mean square of 1.46. On their own k-mesh, these sums have 0.31 states per eV and atom at the Fermi level.", "The resistivity times λ is 46.0 × 10⁻¹⁶ Ω m² along b, 93.0 at 17° from c and 134 at 17° from the normal to the bc plane, with a harmonic mean of 75.0."]}, "run_times": {"this_property": ["r²SCAN single point with band energies, 7 runs (20 atoms, 72 k-points): from 30 s (bands at 33 k-points) to 3.1 min (bands at 320 k-points) on 16 vCPUs, summing to 9.3 min.", "BoltzTraP2, band interpolation and Boltzmann transport, 4 runs (20 atoms): from 2 s (9 bands, 95 irreducible k-points) to 6 s (10 bands, 612 irreducible k-points) on 4 vCPUs (AMD EPYC), summing to 15 s.", "Together these used 2.5 vCPU-hours."]}}